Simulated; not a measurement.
{"formula": "YScB4", "space_group": "Immm", "property": "electric field gradients and quadrupole couplings", "method": {"name": "r²SCAN", "program": "dft", "known_error": "In our tests on 74 crystals, 83 quadrupole couplings of various elements lay typically 10% from the measured ones, and within 25% four times in five, though small ones can be far off."}, "notes": ["The gradients are for atoms at rest. Vzz is the tensor's principal value of largest size. A coupling is the size of eQVzz/h, for the isotope's tabulated quadrupole moment Q (Stone, IAEA, INDC(NDS)-0833, 2021)."], "caution": "Some of these results are doubtful; see the notes after them.", "structure": {"cell": {"a": 3.223, "b": 5.582, "c": 7.435}, "sites": [["Y", "2a", 0, 0, 0], ["Sc", "2c", 0.5, 0.5, 0], ["B", "8l", 0, 0.3337, 0.2482]], "relaxed_in": "r²SCAN", "starting_structure": "a calculated one from the Alexandria database"}, "values": {"sites": {"Y": {"Vzz_1e21_V_per_m2": 1.89, "asymmetry": 0.43}, "Sc": {"Vzz_1e21_V_per_m2": 1.24, "asymmetry": 0.83, "isotope": "45Sc", "quadrupole_coupling_size_MHz": 6.58, "highest_NQR_line_MHz": 1.31}, "B": {"Vzz_1e21_V_per_m2": 0.51, "asymmetry": 0.16, "Vzz_axis": "at 76° to its shortest bond (to B)", "isotope": "11B", "quadrupole_coupling_size_MHz": 0.496, "highest_NQR_line_MHz": 0.249}}}, "ground_state": {"method": "r²SCAN", "program": "dft", "energy_above_hull_meV_per_atom": 42, "magnetic_order": "none"}, "notes_on_the_results": {"notes": ["By Löwdin's projections, B's p orbital along the axis of Vzz holds 0.89 electrons, and the two across it 0.86 each on average. These counts move charge from anions to cations, so they compare only between sites with like neighbours, and to about 0.03 electron. In our tests an imbalance of under 0.2 electron followed the gradient poorly.", "At Y and Sc, a coarser mesh of k-points may change the gradient by up to a quarter, or by 0.04 × 10²¹ V/m² where it is small.", "Where the asymmetry is near 1, Vzz's sign and axis say little.", "The remaining notes are on the crystal's structure and ground state.", "Another structure of this formula, one from OQMD in space group P6/mmm, lies 28 meV per atom below the crystal."]}, "run_times": {"this_property": ["r²SCAN single point with electric field gradients (6 atoms, 5,625 k-points): 12 s on 16 vCPUs (Intel Xeon).", "r²SCAN single point with electric field gradients (6 atoms, 2,880 k-points): 21 s on 4 vCPUs (Intel Xeon).", "r²SCAN single point (6 atoms, 1,215 k-points): 14 s on 4 vCPUs (Intel Xeon).", "Together these used 5.5 vCPU-minutes."]}}